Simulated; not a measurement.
{"formula": "MoP", "space_group": "Pnma", "property": "plasma frequency and Fermi velocity", "method": {"name": "r²SCAN", "program": "The DFT code and BoltzTraP2 26.3.1", "known_error": "In our tests on 28 metals, its plasma frequencies missed the measured ones by 13% in the median and were mostly too high, most of all in the magnets Fe and FeSn, at 1.7 and 2.6 times the measured."}, "notes": ["BoltzTraP2 interpolated the bands from 744 irreducible k-points. The sums over the Fermi surface are at 300 K, without spin–orbit coupling. The plasma frequency is Drude's, unscreened. All electrons are taken to have one mean free path λ, which isn't calculated. Correlations that make electrons heavier are left out."], "structure": {"cell": {"a": 5.721, "b": 3.251, "c": 6.246}, "sites": [["Mo", "4c", 0.0126, 0.25, 0.1888], ["P", "4c", 0.1862, 0.25, 0.5664]], "relaxed_in": "r²SCAN", "starting_structure": "a calculated one from the Alexandria database"}, "values": {"plasma_frequency_eV": 3.44, "rms_fermi_velocity_1e5_m_per_s": 3.76, "resistivity_times_mean_free_path_1e-16_ohm_m2": 16.4, "lowest_plasma_frequency_eV": 2.63, "highest_plasma_frequency_eV": 3.96, "resistivity_times_mean_free_path_along_best_axis_1e-16_ohm_m2": 12.6, "resistivity_times_mean_free_path_along_worst_axis_1e-16_ohm_m2": 25.2}, "ground_state": {"method": "r²SCAN", "program": "dft", "energy_above_hull_meV_per_atom": 99, "magnetic_order": "none"}, "notes_on_the_results": {"notes": ["The plasma frequency is 3.96 eV along a, 3.59 along b and 2.63 along c, with a root mean square of 3.44. On their own k-mesh, these sums have 0.46 states per eV and atom at the Fermi level.", "The resistivity times λ is 12.6 × 10⁻¹⁶ Ω m² along a, 15.6 along b and 25.2 along c, with a harmonic mean of 16.4.", "The remaining notes are on the crystal's structure and ground state.", "The crystal lies 99 meV per atom above another structure of this formula, a measured one (COD 1539074) in space group P-6m2."]}, "run_times": {"this_property": ["r²SCAN single point with band energies (8 atoms, 400 k-points, bands at 117 k-points): 16 s on 4 vCPUs (AMD EPYC).", "r²SCAN single point with band energies, 4 runs (8 atoms, 400 k-points): from 8 s (bands at 305 k-points) to 15 s (bands at 744 k-points) on 16 vCPUs (AMD EPYC), summing to 46 s.", "BoltzTraP2, band interpolation and Boltzmann transport, 3 runs (8 atoms, 5 bands): from 4 s (117 irreducible k-points) to 6 s (744 irreducible k-points) on 4 vCPUs (AMD EPYC), summing to 15 s.", "Together these used 14 vCPU-minutes."]}}